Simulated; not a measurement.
{"material": "A free film of polar orthorhombic (Pca2₁) HfO2 with (101) faces, 8 layers of cations thick, at its crystal's own lattice, with 1 × (NH3 taken up) on each face of the cell", "series": ["A free film of polar orthorhombic (Pca2₁) HfO2 with (101) faces, 8 layers of cations thick, at its crystal's own lattice, with both faces ended alike. What changes is the ending.", "A free film of HfO2 with faces that come from the fluorite cube's {110}, 8 layers of cations thick, at its crystal's own lattice, with 1 × (NH3 taken up) on each face of the cell. What changes is the phase and its face.", "A free film of a compound in the phase polar orthorhombic (Pca2₁) with (101) faces, 8 layers of cations thick, at its crystal's own lattice, with 1 × (NH3 taken up) on each face of the cell. What changes is the compound.", "A free film of polar orthorhombic (Pca2₁) HfO2 with (101) faces, 8 layers of cations thick, at its crystal's own lattice, with n × (NH3 taken up) on each face of the cell. What changes is the number n."], "method": "Plane-wave PAW DFT in VASP 6.6.1, with static nuclei and a 600 eV cutoff, on a neutral periodic film of Hf16O32H6N2 with 14 Å of vacuum and a dipole correction. It was cut from the crystal's r²SCAN+rVV10 structure (indexed on a cell of 5.225, 5.015 and 5.038 Å at 90.0°, 90.0° and 90.0°), with a face of 5.015 × 7.258 Å at 90.0°. Energies are on a 2×1 k-mesh that is shifted off Γ. Levels are on a 2×2 one with Γ, which can miss a band's edge, and so are HSE06's energies, as differences from r²SCAN+rVV10's. One-shot HSE06 is HSE06's energy and levels on r²SCAN+rVV10's orbitals, without self-consistency. There is no vibrational energy, substrate or electrode. The learned potential PET-MAD, with an electrostatic term of ours, relaxed 1064 arrangements of a face on 1 cut of the crystal, with the inside held, and then 48 whole films. It also relaxed 6 starts made from the forms that like films take at another thickness or strain, in a smaller cell or in a like compound. With steps from PET-MAD, r²SCAN+rVV10 relaxed 5 structures, and this is the lowest that keeps the phase. The others ended +0.06, +0.16, +0.16 and -0.19 eV from it. No larger cell was searched, and no other phase unless this film or a like one fell into it. Every atom was free, with no symmetry. The other functionals' values are single points on that structure and on its crystal's. By our own marks, a film keeps its phase if at most a twentieth of its middle layers' bonds break, as few are new, and as vectors they lie within 0.35 Å of the crystal's on average. A bond that moves by over 1.2 Å counts as broken.", "known_errors": ["r²SCAN+rVV10's adsorption energies of water, with no vibrations, against 10 heats measured on oxides' powders: 39% off on average (our mark is 25%), and 10 are too large in size; the changes between them are 59% off (mark 50%), and 26 of 33 go the right way. This missed our marks.", "r²SCAN+rVV10's adsorption energies of water and ammonia, with no vibrations, against 6 from thermal desorption off single faces of TiO2 and MgO: 24% off on average (our mark is 25%), and 5 are too large in size; the changes between them are 40% off (mark 50%), and 6 of 6 go the right way. This met our marks.", "r²SCAN+rVV10's surface energies with water, against 7 measured on powders: 62% off on average (our mark is 25%), and 0 are too large in size; the changes between them are 92% off (mark 50%), and 13 of 17 go the right way. This missed our marks.", "The crystals' ionisation energies in HSE06, one-shot or self-consistent, against 9 from photoemission on oxides and GaN: 7% off on average (our mark is 10%), and 3 are too large in size; the changes between them are 71% off (mark 50%), and 24 of 27 go the right way. This missed our marks.", "A search with twice the effort, from another seed, found a lower form, by over 0.02 J/m², in 3 of 34 films with an ending or moved ions that keep their phase. The largest gain was 0.09 J/m², or 8% of their mean surface energy.", "The records give the forms so found, but a film with no such start may have missed as much.", "With hydrogen on the faces, the levels depend on which of several nearly tied arrangements is lowest. In 33 of our first 94 watered films with several forms, those within 0.1 eV of each other differed by over 0.5 eV in the vacuum's step, and by up to 1.9 eV, or 30% of an ionisation energy.", "In PBEsol, Quantum ESPRESSO's energies for each area differ from VASP's by 1.1% on average, in 82 of our bare films.", "On average over the 348 of our bare HfO2 films that had both, one-shot HSE06 differs from self-consistent HSE06 by 0.3% in the energy for each area, +0.05 eV (+0.6%) in the ionisation energy and +0.13 eV (+2.5%) in the gap.", "Another code, our DFT code, with its own PAW files, puts the polar, antipolar and tetragonal crystals' r²SCAN+rVV10 energies over the monoclinic's within 2.1 meV per cation of VASP's, and within 3.5%."], "doubts": ["Some of these results are doubtful; see the notes after them."], "thickness_at_the_crystal's_density_nm": 1.45, "r²SCAN+rVV10_phase": "Of the 81 bonds that its middle has as cut, it has broken 1, and it has made 1 new. As vectors they lie 0.23 Å from the crystal's. The coordination there is 6.5. So it keeps its phase. It is only metastable, as another film that was found lies 0.19 eV a cell (12 meV per cation) lower in r²SCAN+rVV10, at the same lattice. Of the 81 bonds that that one's middle has as cut, it has broken 7, and it has made 2 new. As vectors they lie 0.54 Å from the crystal's. The coordination there is 6.0. So it has left its phase, as it was cut. Of the compound's crystals that we calculated, each turned and strained to fit, the nearest to its middle is non-polar orthorhombic (Pbcn), with the atoms a root-mean-square 0.33 Å off, and the next is tetragonal (P4₂/nmc), at 0.34 Å. That is no close fit.", "energies": {"about": "The film's energy over that of its crystal and the gases, for the area of its two faces, so it's their mean. The cell takes up 2 NH3, as free molecules at 0 K.", "excess_energy_J_per_m2": {"r²SCAN+rVV10": 1.536, "r²SCAN": 1.325, "PBEsol": 1.232, "LDA": 1.328, "one-shot HSE06": 1.193, "spread_as_percent_of_the_main_value": 22}, "the_compound's_usual_phase": "monoclinic (P2₁/c)", "the_film's_energy_over_that_phase's_crystal_and_the_gases_meV_per_cation": {"r²SCAN+rVV10": 480.9, "r²SCAN": 438.0, "PBEsol": 409.8, "LDA": 425.6, "one-shot HSE06": 410.7}, "its_own_crystal's_part_of_that_meV_per_cation": {"r²SCAN+rVV10": 44.8, "r²SCAN": 61.7, "PBEsol": 60.0, "LDA": 48.6, "one-shot HSE06": 71.9}, "coverage": "2.75 × (NH3 taken up) per nm²", "energy_of_the_change_from_the_bare_film_eV": {"for": "each (NH3 taken up)", "r²SCAN+rVV10": -1.894, "r²SCAN": -1.756, "PBEsol": -1.676, "LDA": -1.995, "one-shot HSE06": -1.677, "methods_agree_on_the_sign": "yes"}}, "r²SCAN+rVV10_stress": {"about": "The film's stress beyond its crystal's, as the mean of its two faces. It's positive where a face would shrink, and x is along the cell's first axis.", "excess_stress_N_per_m": {"xx": -3.02, "yy": 1.52, "xy": 0.63}}, "r²SCAN+rVV10_polarisation": {"the_crystal's_bound_charge_by_formal_charges": "0.91 e on each face of the cell (40 μC/cm²), positive on the bottom", "cations'_mean_shift_against_the_anions_along_x_y_and_the_normal_A": {"in_the_crystal": [0.0, -0.199, -0.207], "in_the_film's_middle": [-0.01, -0.147, -0.063]}, "about_that_shift": "The film's is the crystal's, plus the mean change in each middle cation's offset from the centre of the 8 anions that are its nearest in the unstrained crystal.", "that_shift_in_the_middle_along_the_crystal's_as_percent_of_it": 51}, "levels_eV": {"the_top's_vacuum_over_the_bottom's": {"r²SCAN+rVV10": 2.24, "r²SCAN": 2.25, "PBEsol": 2.03, "LDA": 1.99}, "about_the_edges": "Against the vacuum beside each face. The film's own edges are its last filled and first empty levels, wherever in the film they lie. The crystal's edges are those of the bulk, placed by the mean potential at the middle layers' cations, so they leave out surface states and confinement.", "the_film's_own_edges": {"r²SCAN+rVV10": {"top": {"ionisation_energy": 5.9, "electron_affinity": 3.49}, "bottom": {"ionisation_energy": 3.65, "electron_affinity": 1.25}, "gap": 2.4}, "one-shot HSE06": {"top": {"ionisation_energy": 6.52, "electron_affinity": 3.21}, "bottom": {"ionisation_energy": 4.28, "electron_affinity": 0.97}, "gap": 3.31}}, "the_crystal's_edges": {"r²SCAN+rVV10": {"top": {"ionisation_energy": 7.69, "electron_affinity": 2.77}, "bottom": {"ionisation_energy": 5.44, "electron_affinity": 0.53}, "gap": 4.91}, "one-shot HSE06": {"top": {"ionisation_energy": 8.44, "electron_affinity": 2.28}, "bottom": {"ionisation_energy": 6.19, "electron_affinity": 0.04}, "gap": 6.15}}, "change_in_the_crystal's_ionisation_energy_from_the_bare_film_as_the_faces'_mean": {"r²SCAN+rVV10": -0.22, "one-shot HSE06": -0.21, "methods_agree_on_the_sign": "yes"}}, "r²SCAN+rVV10_structure": {"about": "Coordinations are Hoppe's effective ones, with their weighted bond lengths. An anion's charge is Bader's, with its hydrogens'. A face's anions are those down to 1.2 Å under its outer layer of cations.", "space_group_within_0.05_A": "P1", "its_cut_leaves_two_like_faces": false, "the_crystal": {"coordination": 6.8, "bond_A": 2.131, "bader_charge_e": 2.66, "anions": ["4 O on 3 cations at 2.10 Å, -1.32 e", "4 O on 4 cations at 2.17 Å, -1.34 e"]}, "layers_of_cations_from_the_top": {"coordination": [5.6, 6.2, 6.5, 6.4, 6.6, 6.7, 6.4, 5.9], "bond_A": [2.085, 2.108, 2.122, 2.117, 2.119, 2.125, 2.114, 2.09], "bader_charge_e": [2.61, 2.65, 2.67, 2.66, 2.66, 2.66, 2.65, 2.6]}, "spacings_between_them_A": [1.68, 1.915, 1.83, 1.859, 1.798, 1.935, 1.487], "their_changes_from_the_crystal's_percent": [-7.4, 5.6, 0.9, 2.5, -0.8, 6.7, -18.0], "each_face's_anions_and_any_foreign_ones_inside": {"top": ["1 NH2 on 1 cation at 2.03 Å, -0.57 e", "4 O on 3 cations at 2.09 Å, -1.30 e", "1 OH on 1 cation at 1.95 Å, -0.64 e"], "bottom": ["1 NH2 on 1 cation at 2.10 Å, -0.62 e", "3 O on 3 cations at 2.11 Å, -1.31 e", "1 OH on 2 cations at 2.17 Å, -0.71 e"]}, "cell_A": [[5.015, 0.0, 0.0], [0.0, 7.258, 0.0], [0.0, 0.0, 31.9]], "fractional_positions": {"H": "0.7945 0.3085 0.7808; 0.0258 0.7512 0.7606; 0.8657 0.9508 0.7601; 0.9221 0.3084 0.2658; 0.9560 0.0003 0.2266; 0.1617 0.1724 0.2192", "O": "0.7969 0.2331 0.7562; 0.4708 0.4970 0.7010; 0.9514 0.5200 0.6897; 0.5327 0.0097 0.6878; 0.0488 0.2054 0.6627; 0.9470 0.8245 0.6398; 0.4451 0.7258 0.6371; 0.5129 0.2749 0.6330; 0.9584 0.4847 0.5996; 0.5389 0.9914 0.5831; 0.0562 0.0950 0.5794; 0.4953 0.5204 0.5721; 0.0492 0.7506 0.5440; 0.4707 0.2455 0.5245; 0.9488 0.3530 0.5196; 0.5216 0.7818 0.5176; 0.9488 0.0087 0.4853; 0.5281 0.5067 0.4672; 0.0493 0.6183 0.4619; 0.4679 0.0375 0.4610; 0.0528 0.2726 0.4281; 0.4595 0.7721 0.4105; 0.9394 0.8751 0.4040; 0.5374 0.2867 0.4038; 0.9954 0.5257 0.3618; 0.4977 0.5450 0.3540; 0.5249 0.0261 0.3519; 0.0388 0.1297 0.3466; 0.0008 0.8003 0.3081; 0.4239 0.2911 0.2985; 0.4807 0.7769 0.2934; 0.9061 0.4129 0.2854", "N": "0.8871 0.8277 0.7454; 0.0819 0.0886 0.2413", "Hf": "0.7204 0.2716 0.6971; 0.7046 0.7392 0.6923; 0.2324 0.4793 0.6473; 0.2778 0.0059 0.6368; 0.7431 0.7370 0.5866; 0.7302 0.2692 0.5774; 0.2578 0.9986 0.5284; 0.2641 0.5295 0.5209; 0.7369 0.2535 0.4700; 0.7280 0.7891 0.4627; 0.2707 0.5103 0.4141; 0.2616 0.0458 0.4058; 0.7284 0.7789 0.3540; 0.7162 0.2955 0.3446; 0.2325 0.5575 0.3068; 0.2593 0.0176 0.2986"}}, "notes_on_the_results": {"doubts": ["By formal charges, the crystal's polarisation and any moved ions leave over 11 μC/cm² on each face. So its energy and stress include those of the field and the changed polarisation throughout it, and aren't its faces' own.", "The bare film that its change counts from is only metastable, 0.27 J/m² over one that has left the phase, in r²SCAN+rVV10.", "No barrier towards the lower film was calculated, so this one may only rest on a shoulder on the way there."]}, "run_times": ["a crystal's r²SCAN+rVV10 relaxation in VASP, with steps from PET-MAD, 6 runs (12 atoms): 264 to 519 s each on 8 vCPUs (AMD EPYC).", "a search of the faces with the learned potential PET-MAD, 5 runs (48 to 56 atoms): 256 to 758 s each on 16 vCPUs (AMD EPYC, Intel Xeon).", "a film's r²SCAN+rVV10 relaxation in VASP, with steps from PET-MAD, 10 runs (48 to 56 atoms): 292 to 2,126 s each on 16 vCPUs (AMD EPYC, Intel Xeon).", "relaxations with the learned potential PET-MAD, 6 runs (48 to 56 atoms): 45 to 105 s each on 8 vCPUs (AMD EPYC, Intel Xeon).", "a film's single points in VASP, in r²SCAN+rVV10, r²SCAN, PBEsol and the LDA, with Bader's charges by critic2, 2 runs (48 to 56 atoms): 607 to 699 s each on 16 vCPUs (AMD EPYC, Intel Xeon).", "a film's one-shot HSE06 single point in VASP, after one in r²SCAN+rVV10, 2 runs (48 to 56 atoms): 461 to 846 s each on 16 vCPUs (Intel Xeon).", "a crystal's single points in VASP, in r²SCAN+rVV10, r²SCAN, PBEsol and the LDA, with Bader's charges by critic2, 2 runs (12 atoms): 183 to 257 s each on 8 vCPUs (AMD EPYC).", "a crystal's one-shot HSE06 single point in VASP, after one in r²SCAN+rVV10, 3 runs (12 atoms): 124 to 227 s each on 8 vCPUs (AMD EPYC).", "a crystal's r²SCAN+rVV10 relaxation in VASP, with steps from PET-MAD, 3 runs (12 to 24 atoms): 415 to 482 s each on 16 vCPUs (AMD EPYC).", "a crystal's single points in VASP, in r²SCAN+rVV10, r²SCAN, PBEsol and the LDA, with Bader's charges by critic2 (12 atoms): 176 s on 16 vCPUs (AMD EPYC).", "a film's HSE06 single point in VASP, after one in r²SCAN+rVV10 (48 atoms): 3,034 s on 32 vCPUs (Intel Xeon).", "a crystal's HSE06 single point in VASP, after one in r²SCAN+rVV10 (12 atoms): 751 s on 32 vCPUs (AMD EPYC).", "a molecule's r²SCAN+rVV10 relaxation in VASP, and its single points in the other functionals (4 atoms): 344 s on 16 vCPUs (Intel Xeon)."]}